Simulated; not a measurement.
{"formula": "EuF2", "space_group": "Fm-3m", "property": "the elastic constants, and the bulk, shear and Young's moduli", "method": {"name": "small strains, starting from the crystal as relaxed in vdW-DF3-opt2", "program": "VASP 6.6.1", "run_in": "vdW-DF3-opt2", "as_run": ["VASP strained the relaxed crystal, in vdW-DF3-opt2."], "in_general": "The cell is strained slightly along each independent direction, its atoms are relaxed, and the elastic constants are read from the stresses, in the ground state's own method and magnetic order. The moduli are Hill's means for a dense polycrystal at 0 K. They say how a perfect crystal gives at first, and nothing of when it yields or breaks. Our DFT code, VASP or ABINIT gives the forces and stresses, and our own scripts fit the constants to them. Outside our DFT code they also relax the atoms, and they correct VASP's stress for its cutoff.", "caveats": ["The ground state's runs didn't search the filling of the open d or f shell, so a state of lower energy, perhaps with a gap, may have been missed."]}, "notes": ["VASP strained the relaxed crystal, in vdW-DF3-opt2."], "structure": {"cell": {"a": 5.799}, "sites": [["Eu", "4a", 0, 0, 0], ["F", "8c", 0.25, 0.25, 0.25]], "relaxed_in": "vdW-DF3-opt2", "starting_structure": "a measured one from the Crystallography Open Database"}, "values": {"bulk_modulus_in_GPa": 74, "shear_modulus_in_GPa": 31, "Young's_modulus_in_GPa": 81}, "notes_on_the_results": {"notes": ["Elastic constants in GPa (atoms relaxed under strains of about 2%): C₁₁ = 117, C₁₂ = 52.8, C₄₄ = 29.6.", "A polycrystal, by Hill's mean: bulk modulus 74.3 GPa, shear modulus 30.7 GPa, Young's modulus 80.9 GPa, Poisson's ratio 0.32."]}, "run_times": {"this_calculation": ["The learned potential PET-OMat, finite-difference Hessian to precondition DFT's relaxation, 3 runs (3 atoms): 1 to 12 s each on 4 vCPUs (Intel Xeon), summing to 24 s.", "VASP, vdW-DF3-opt2 relaxation in a fixed cell for the elastic constants, 3 runs (3 atoms, 18×18×18 k-mesh, spin-polarised): from 1.9 min (1 step) to 15 min (3 steps) on 16 vCPUs, summing to 27 min.", "Together these used 7.4 vCPU-hours."]}}